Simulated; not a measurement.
{"formula": "Rb3AlF6", "space_group": "C2/m", "property": "electric field gradients and quadrupole couplings", "method": {"name": "r²SCAN", "program": "dft", "known_error": "In our tests on 74 crystals, 83 quadrupole couplings of various elements lay typically 10% from the measured ones, and within 25% four times in five, though small ones can be far off."}, "notes": ["The gradients are for atoms at rest. Vzz is the tensor's principal value of largest size. A coupling is the size of eQVzz/h, for the isotope's tabulated quadrupole moment Q (Stone, IAEA, INDC(NDS)-0833, 2021). A site's number counts its element's sites in the structure's order.", "The remaining notes are on the crystal's structure and ground state.", "The crystal lies 9 meV per atom above another structure of this formula, one from OQMD in space group I4/m.", "The gap of a halide in r²SCAN is typically 25 to 35% too narrow, by our tests."], "values": {"sites": {"Rb1": {"Vzz_1e21_V_per_m2": -2.41, "asymmetry": 0.42, "isotope": "87Rb", "quadrupole_coupling_size_MHz": 7.77, "highest_NQR_line_MHz": 4.0}, "Rb2": {"Vzz_1e21_V_per_m2": 1.34, "asymmetry": 0.76, "isotope": "87Rb", "quadrupole_coupling_size_MHz": 4.33, "highest_NQR_line_MHz": 2.36}, "Al": {"Vzz_1e21_V_per_m2": -0.033, "asymmetry": 0.2, "Vzz_axis": "along c", "isotope": "27Al", "quadrupole_coupling_size_MHz": 0.115, "highest_NQR_line_MHz": 0.034}, "F1": {"Vzz_1e21_V_per_m2": 5.57, "asymmetry": 0.12}, "F2": {"Vzz_1e21_V_per_m2": 5.43, "asymmetry": 0.05}}}, "structure": {"cell": {"a": 10.717, "b": 6.159, "c": 6.374, "beta": 124.48}, "sites": [["Rb", "2a", 0, 0, 0], ["Rb", "4i", 0.2443, 0, 0.7396], ["Al", "2d", 0, 0.5, 0.5], ["F", "4i", 0.3011, 0, 0.2358], ["F", "8j", 0.0379, 0.2915, 0.3412]], "relaxed_in": "r²SCAN", "starting_structure": "a calculated one from the Alexandria database"}, "ground_state": {"method": "r²SCAN", "program": "dft", "energy_above_hull_meV_per_atom": 9, "magnetic_order": "none"}, "notes_on_the_results": {"notes": ["By Löwdin's projections, Al's p orbital along the axis of Vzz holds 0.39 electrons, and the two across it 0.39 each on average. These counts move charge from anions to cations, so they compare only between sites with like neighbours, and to about 0.03 electron. In our tests an imbalance of under 0.2 electron followed the gradient poorly.", "The remaining notes are on the crystal's structure and ground state.", "The crystal's relaxation began in space group P2_1/c with 20 atoms in the primitive cell, and ended within 0.03 Å of the higher symmetry of space group C2/m."]}, "run_times": {"this_property": ["r²SCAN single point with electric field gradients (10 atoms, 6×6×6 k-mesh): 14 s on 4 vCPUs (Intel Xeon).", "r²SCAN single point (10 atoms, 6×6×6 k-mesh): 24 s on 4 vCPUs (Intel Xeon).", "Together these used 2.5 vCPU-minutes."]}}